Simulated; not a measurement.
{"material": "amorphous SiO₂/largely crystalline HfO₂ with an oxide layer of 75% Dy and 25% Gd", "family": "dipole layers between amorphous silica and largely crystalline hafnia", "design": {"dopant": "Gd", "codopant": "Dy", "share": 75}, "added_cations_1e14_per_cm2": {"Dy": 5.44, "Gd": 1.81}, "method": "Learned potentials made this structure. NEP89 quenched the two films, and PET-MAD relaxed them, and then, with every mass set to 25 u, melted the middle of the stack at 5000 K, held it at 3200 K for 4.5 ps, cooled it to 1400 K in 9 ps and then to 100 K, and relaxed it. r²SCAN in VASP at 420 eV (PAW, Γ point, dipole correction) then relaxed it for up to 12 steps, towards 0.12 eV/Å. Atoms tagged 0 stayed where the potentials put them, and those tagged 2 moved as one body. A threshold shift is the vacuum step of a blank, which is the same stack with a layer of HfO₂, less this stack's. The learned potential is poor for open 4f shells, so it melted Y in place of Dy, and only the DFT relaxation tells the two apart. There Dy is trivalent, with its 4f electrons held in the core, so their levels are left out of the gap. The learned potential is poor for open 4f shells, so it melted Y in place of Gd, and only the DFT relaxation tells the two apart. There Gd is trivalent, with its 4f electrons held in the core, so their levels are left out of the gap. Our DFT code has no PAW file of Eu, Gd or Yb with 4f in the core, so VASP calculated these cells. The undoped ones are our DFT code's.", "check_against_measurements": "This method missed its check: for six elements, differences between mean shifts were 0.32 V off, where 0.25 was allowed and predicting no change gives 0.44. That supports a large change's direction, and not its size. The other quantities are unchecked. Measured with Dy alone, in other stacks: about −0.25 V from a 1 nm cap, of which an unknown share reached the interface (Van Elshocht et al., Journal of Vacuum Science and Technology B 27, 209, 2009). Measured with Gd alone, in other stacks: about −0.35 V from a cap of unknown dose, though +0.11 V without the gate's silicon overlayer (Caraveo-Frescas et al., Applied Physics Letters, 2012).", "limits": "There is no silicon channel, gate metal or fixed charge, and the layer was put at the interface by hand. The potentials have no explicit long-range electrostatics. PET-MAD's energies favour large dipoles more than r²SCAN's do, so it probably exaggerates differences between layers. The slab's free faces can set its gap. The melt's height is fixed by an assumed volume for each oxide, which the added thickness mostly repeats.", "note": "This is one small glass. Its step scatters from glass to glass by 0.6 to 1.2 V, depending on the layer, so only the mean of many is a prediction. A state's shares are of its weight inside VASP's PAW spheres, and another division would give other shares.", "caution": "Some of these results are doubtful; see the notes after them.", "zero_of_the_shifts": "The blank only adds HfO₂ to HfO₂, which should shift nothing, yet its vacuum step lies 0.26 ± 0.05 V from that of the stack with no layer, for an unknown cause. So the zero of these shifts is unsure by about that much, and those from the blank were mostly more negative than the measured ones.", "threshold_shift_of_all_cells_V": {"mean": -0.451, "standard_error": 0.075, "cells": 128, "mean_from_the_stack_with_no_layer": -0.186}, "r2SCAN": {"vacuum_step_hafnia_less_silica_eV": -0.347, "slab_gap_eV": 3.883, "highest_filled_state_shares": {"O": 0.9, "Si": 0.0, "Hf": 0.02, "Dy": 0.07, "Gd": 0.01}, "lowest_empty_state_shares": {"O": 0.13, "Si": 0.0, "Hf": 0.87, "Dy": 0.0, "Gd": 0.0}, "threshold_shift_V": -1.019, "largest_force_left_eV_per_angstrom": 0.256, "dopants": {"Dy": {"effective_coordination_number": 5.33, "oxygen_bond_angstrom": 2.272, "share_of_its_oxygens_on_Si": 0.26, "share_of_its_oxygens_on_Hf": 0.61}, "Gd": {"effective_coordination_number": 5.27, "oxygen_bond_angstrom": 2.281, "share_of_its_oxygens_on_Si": 0.36, "share_of_its_oxygens_on_Hf": 0.45}}, "Si_O_Si_bridges": 43, "oxygens_on_one_Si": 9, "O_O_bonds": 0}, "structure_from_the_learned_potentials": {"cell_angstrom": [10.5, 10.5, 29.0], "elements": "O O O O O Si Si O Si Si Si Si O O O O O O Si O O O Si O Si Si O Si Si O O O O O O Si O O O O Si O O O O Si Si Si O O O Si Si Si O O O O O O O Si O O O Si O O Si Si O O Hf O O O Hf Hf O O O O Hf O O Hf O O Hf O Hf O O O Hf O O O O O Hf Hf O O O O O O O Hf O O O O O O O Hf Hf Hf Hf O O O O O Hf O O Hf Hf O O Hf Hf O O Hf Hf O Hf Hf O O O O O Dy O Gd O Dy Gd O O O Dy O Dy Dy O O O Dy", "tags": "00011101110100101100001110110011101000110001010010101100001001111000111112211211212111211122221112222112222221121112112221112222221211211211122111111111111111111111", "positions_angstrom": [[0.65, 7.372, 8.564], [7.923, 1.244, 8.792], [8.606, 9.774, 5.779], [2.527, 2.936, 12.67], [2.911, 9.319, 10.354], [7.887, 6.616, 9.946], [7.054, 9.508, 6.222], [6.615, 6.976, 10.802], [8.129, 2.835, 9.198], [5.668, 6.545, 12.039], [3.577, 5.791, 7.154], [2.876, 8.103, 11.497], [9.646, 9.429, 8.087], [1.666, 3.479, 5.227], [8.9, 7.865, 10.053], [0.365, 2.667, 7.325], [0.3, 4.322, 12.178], [4.31, 7.412, 11.786], [6.63, 6.561, 6.957], [2.725, 1.775, 6.849], [2.504, 6.864, 6.555], [7.392, 6.573, 8.402], [2.454, 1.305, 12.649], [1.492, 0.97, 11.367], [6.581, 3.581, 11.776], [6.426, 0.661, 8.53], [5.624, 0.548, 9.955], [10.014, 4.364, 10.77], [10.016, 9.482, 6.519], [9.395, 3.806, 5.455], [9.493, 2.984, 10.091], [8.788, 5.432, 10.604], [6.104, 10.029, 12.45], [0.58, 0.2, 6.336], [5.767, 2.216, 12.032], [1.262, 1.297, 7.339], [8.175, 3.65, 7.768], [7.003, 2.709, 5.528], [6.958, 3.454, 10.141], [0.649, 4.87, 9.692], [0.353, 3.848, 6.179], [1.536, 0.612, 8.767], [5.041, 6.431, 7.246], [3.855, 0.64, 12.199], [3.737, 4.37, 6.409], [2.889, 6.387, 14.645], [5.783, 1.675, 5.838], [3.136, 2.977, 5.844], [7.796, 3.644, 12.817], [4.432, 2.27, 5.11], [1.876, 0.704, 14.042], [7.929, 3.869, 6.181], [1.704, 6.014, 9.524], [1.672, 10.384, 10.217], [6.676, 9.743, 7.795], [6.801, 7.912, 6.052], [5.627, 1.62, 7.472], [6.175, 0.134, 5.396], [6.286, 7.066, 13.434], [0.434, 5.36, 6.795], [0.163, 8.031, 6.102], [10.092, 8.567, 9.336], [0.385, 9.399, 10.394], [5.598, 4.913, 11.947], [2.056, 8.555, 12.758], [0.928, 6.899, 7.008], [2.892, 5.455, 8.586], [7.207, 5.324, 6.07], [5.404, 0.687, 11.623], [1.623, 4.177, 13.192], [2.041, 6.883, 10.756], [2.51, 5.556, 13.249], [8.691, 5.397, 19.731], [1.522, 0.162, 21.877], [10.266, 8.267, 23.887], [5.52, 8.953, 18.571], [6.823, 7.469, 17.825], [3.269, 1.579, 22.36], [1.393, 1.599, 18.24], [10.142, 1.38, 20.258], [6.77, 0.209, 23.831], [4.859, 6.552, 17.939], [10.267, 6.827, 22.363], [2.97, 9.561, 19.101], [6.776, 6.352, 19.98], [5.101, 1.316, 16.294], [5.018, 7.942, 22.073], [10.483, 9.415, 19.798], [1.509, 0.248, 19.74], [1.885, 4.279, 17.949], [5.018, 9.415, 23.462], [8.529, 5.414, 21.877], [3.268, 0.21, 23.833], [8.515, 7.94, 22.075], [9.71, 2.678, 18.618], [3.25, 1.388, 20.234], [6.65, 0.457, 15.334], [6.764, 8.268, 23.89], [5.018, 2.693, 22.07], [6.77, 5.458, 23.832], [5.019, 4.165, 23.46], [1.605, 5.441, 19.654], [9.664, 1.213, 15.101], [10.271, 5.458, 23.837], [3.269, 5.46, 23.835], [3.269, 8.27, 23.887], [8.53, 0.162, 21.877], [1.521, 5.412, 21.878], [10.271, 0.208, 23.835], [10.319, 8.015, 18.38], [10.434, 4.229, 19.774], [8.519, 2.691, 22.075], [3.277, 6.696, 20.238], [0.334, 9.214, 16.849], [4.965, 3.988, 18.339], [1.518, 7.94, 22.076], [8.059, 3.712, 18.989], [5.243, 4.714, 16.503], [3.267, 6.83, 22.362], [6.766, 6.829, 22.363], [1.519, 9.415, 23.462], [6.181, 3.116, 15.751], [6.765, 0.746, 20.225], [3.214, 4.157, 20.091], [5.023, 0.166, 21.876], [10.27, 3.018, 23.884], [8.519, 9.414, 23.462], [6.767, 3.019, 23.886], [1.521, 2.69, 22.073], [1.521, 4.164, 23.462], [8.569, 10.453, 19.73], [3.271, 3.018, 23.886], [3.602, 5.27, 15.578], [4.795, 5.478, 19.74], [6.768, 1.581, 22.361], [10.321, 6.717, 20.234], [8.284, 8.847, 18.515], [8.522, 4.164, 23.461], [4.916, 10.487, 19.687], [6.956, 8.38, 16.057], [3.195, 2.804, 18.509], [10.27, 1.577, 22.36], [5.02, 5.415, 21.876], [6.814, 5.872, 16.439], [9.321, 8.563, 14.574], [4.148, 10.057, 16.051], [1.423, 6.865, 15.212], [8.358, 3.071, 14.872], [3.412, 2.472, 16.435], [0.904, 8.982, 14.525], [4.915, 1.33, 18.258], [3.529, 8.306, 17.381], [0.443, 5.213, 16.345], [8.718, 0.97, 18.047], [10.037, 3.226, 16.78], [8.966, 6.457, 17.955], [8.575, 10.127, 16.086], [3.787, 7.722, 14.873], [5.499, 9.15, 14.365], [8.028, 6.814, 14.729], [1.131, 3.805, 14.686], [9.188, 5.103, 15.045], [1.455, 6.861, 18.095], [1.172, 1.905, 15.826]]}, "structure_after_r2SCAN": {"cell_angstrom": [10.5, 10.5, 29.0], "elements": "O O O O O Si Si O Si Si Si Si O O O O O O Si O O O Si O Si Si O Si Si O O O O O O Si O O O O Si O O O O Si Si Si O O O Si Si Si O O O O O O O Si O O O Si O O Si Si O O Hf O O O Hf Hf O O O O Hf O O Hf O O Hf O Hf O O O Hf O O O O O Hf Hf O O O O O O O Hf O O O O O O O Hf Hf Hf Hf O O O O O Hf O O Hf Hf O O Hf Hf O O Hf Hf O Hf Hf O O O O O Dy O Gd O Dy Gd O O O Dy O Dy Dy O O O Dy", "tags": "00011101110100101100001110110011101000110001010010101100001001111000111112211211212111211122221112222112222221121112112221112222221211211211122111111111111111111111", "positions_angstrom": [[0.65, 7.372, 8.564], [7.923, 1.244, 8.792], [8.606, 9.774, 5.779], [2.585, 2.966, 12.602], [2.921, 9.313, 10.27], [7.902, 6.608, 9.935], [7.054, 9.508, 6.222], [6.653, 6.937, 10.823], [8.121, 2.831, 9.184], [5.611, 6.506, 11.975], [3.577, 5.791, 7.154], [2.87, 8.106, 11.421], [9.646, 9.429, 8.087], [1.666, 3.479, 5.227], [8.917, 7.853, 10.062], [0.365, 2.667, 7.325], [0.337, 4.313, 12.093], [4.291, 7.383, 11.623], [6.63, 6.561, 6.957], [2.725, 1.775, 6.849], [2.504, 6.864, 6.555], [7.392, 6.573, 8.402], [2.486, 1.335, 12.606], [1.538, 0.994, 11.324], [6.536, 3.581, 11.695], [6.426, 0.661, 8.53], [5.592, 0.552, 9.921], [10.02, 4.336, 10.713], [10.016, 9.482, 6.519], [9.395, 3.806, 5.455], [9.484, 2.95, 10.07], [8.808, 5.405, 10.524], [6.13, 9.987, 12.358], [0.58, 0.2, 6.336], [5.768, 2.199, 11.981], [1.262, 1.297, 7.339], [8.175, 3.65, 7.768], [7.003, 2.709, 5.528], [6.919, 3.457, 10.071], [0.645, 4.841, 9.621], [0.353, 3.848, 6.179], [1.536, 0.612, 8.767], [5.041, 6.431, 7.246], [3.886, 0.623, 12.219], [3.737, 4.37, 6.409], [2.833, 6.454, 14.512], [5.783, 1.675, 5.838], [3.136, 2.977, 5.844], [7.785, 3.685, 12.68], [4.432, 2.27, 5.11], [1.862, 0.766, 13.978], [7.929, 3.869, 6.181], [1.692, 5.995, 9.517], [1.686, 10.383, 10.2], [6.676, 9.743, 7.795], [6.801, 7.912, 6.052], [5.627, 1.62, 7.472], [6.175, 0.134, 5.396], [6.147, 7.012, 13.401], [0.434, 5.36, 6.795], [0.163, 8.031, 6.102], [10.093, 8.572, 9.341], [0.39, 9.414, 10.39], [5.515, 4.878, 11.852], [2.097, 8.617, 12.683], [0.928, 6.899, 7.008], [2.892, 5.455, 8.586], [7.207, 5.324, 6.07], [5.418, 0.668, 11.585], [1.658, 4.209, 13.098], [1.97, 6.902, 10.733], [2.528, 5.598, 13.109], [8.611, 5.465, 19.486], [1.435, 0.221, 21.615], [10.18, 8.326, 23.625], [5.427, 9.01, 18.377], [6.731, 7.537, 17.655], [3.182, 1.637, 22.098], [1.316, 1.675, 18.02], [10.054, 1.454, 20.013], [6.684, 0.268, 23.57], [4.781, 6.613, 17.728], [10.18, 6.886, 22.101], [2.891, 9.658, 18.871], [6.7, 6.425, 19.728], [5.015, 1.393, 16.089], [4.931, 8.001, 21.811], [10.403, 9.499, 19.577], [1.425, 0.319, 19.497], [1.8, 4.326, 17.749], [4.932, 9.474, 23.2], [8.443, 5.472, 21.616], [3.182, 0.268, 23.571], [8.429, 7.998, 21.814], [9.591, 2.741, 18.409], [3.161, 1.462, 19.99], [6.579, 0.531, 15.174], [6.678, 8.326, 23.628], [4.931, 2.752, 21.808], [6.683, 5.517, 23.57], [4.932, 4.223, 23.198], [1.53, 5.498, 19.424], [9.618, 1.237, 14.916], [10.185, 5.517, 23.575], [3.182, 5.519, 23.573], [3.183, 8.328, 23.626], [8.443, 0.22, 21.616], [1.434, 5.471, 21.616], [10.184, 0.266, 23.573], [10.237, 8.081, 18.193], [10.338, 4.315, 19.499], [8.432, 2.749, 21.813], [3.191, 6.762, 19.99], [0.269, 9.272, 16.691], [4.891, 4.056, 18.135], [1.431, 7.999, 21.814], [7.958, 3.783, 18.777], [5.186, 4.781, 16.318], [3.18, 6.888, 22.1], [6.679, 6.888, 22.101], [1.432, 9.473, 23.2], [6.108, 3.188, 15.562], [6.683, 0.8, 19.978], [3.134, 4.231, 19.866], [4.937, 0.225, 21.615], [10.184, 3.076, 23.622], [8.432, 9.472, 23.2], [6.68, 3.078, 23.624], [1.435, 2.749, 21.811], [1.434, 4.222, 23.2], [8.487, 10.511, 19.503], [3.184, 3.077, 23.625], [3.516, 5.331, 15.455], [4.708, 5.548, 19.507], [6.681, 1.639, 22.1], [10.228, 6.785, 19.997], [8.2, 8.887, 18.343], [8.435, 4.223, 23.2], [4.829, 10.563, 19.453], [6.874, 8.445, 15.898], [3.128, 2.876, 18.306], [10.183, 1.636, 22.098], [4.933, 5.473, 21.614], [6.758, 5.926, 16.308], [9.22, 8.614, 14.412], [4.087, 10.128, 15.885], [1.347, 6.934, 15.005], [8.293, 3.094, 14.741], [3.352, 2.555, 16.248], [0.812, 9.084, 14.406], [4.847, 1.41, 18.044], [3.441, 8.35, 17.206], [0.32, 5.317, 16.194], [8.632, 1.026, 17.827], [9.918, 3.274, 16.577], [8.919, 6.518, 17.716], [8.485, 10.189, 15.895], [3.734, 7.775, 14.785], [5.431, 9.188, 14.271], [7.952, 6.856, 14.598], [1.123, 3.876, 14.576], [9.097, 5.126, 14.842], [1.378, 6.931, 17.899], [1.089, 1.985, 15.696]]}, "notes_on_the_results": {"known_limit": "Where our DFT code holds a lanthanide's 4f shell in the core, it uses pslibrary's PAW files with an added f projector. That projector was set by agreement with VASP, so a repeat in VASP isn't wholly independent. "}, "run_times": ["melt and quench of 2 cells with the learned potential PET-MAD, 64 runs (164 atoms): 3,601 to 6,739 s each on 4 vCPUs (AMD EPYC).", "r²SCAN relaxation in VASP, 128 runs (164 atoms): 1,107 to 6,938 s each on 16 vCPUs (AMD EPYC, Intel Xeon).", "HSE06 single point in VASP, 4 runs (164 atoms): 1,391 to 2,169 s each on 16 vCPUs (AMD EPYC, Intel Xeon)."]}